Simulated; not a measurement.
{"formula": "Zr2(PO4)2(SeO4)", "space_group": "Cc", "property": "piezoelectric response", "method": {"name": "r²SCAN, from the Berry phases and stresses of strained cells, the Born charges and the vibrations at Γ, at 0 K", "program": "dft", "known_error": "In our tests of r²SCAN on three crystals like wurtzite, d₃₃ was 2 to 20% from the measured one, and a soft crystal's coefficients, or those whose electrons' and atoms' parts largely cancel, can be much further off."}, "notes": ["The remaining notes are on the crystal's structure and ground state.", "The gap in r²SCAN is typically 20 to 30% too narrow, by our tests."], "values": {"largest_longitudinal_e_C_per_m2": null, "largest_longitudinal_d_pC_per_N": null, "largest_shear_d_pC_per_N": null, "size_of_hydrostatic_d_pC_per_N": null, "largest_longitudinal_g_mV_m_per_N": null, "largest_thickness_coupling_k2_percent": null, "largest_shear_thickness_coupling_k2_percent": null, "largest_clamped_film_e31f_C_per_m2": null, "largest_harvesting_figure_GPa": null, "e_C_per_m2": null, "d_pC_per_N": null}, "structure": {"cell": {"a": 15.538, "b": 9.019, "c": 9.275, "beta": 124.07}, "sites": [["Zr", "4a", 0, 0.2306, 0], ["Zr", "4a", 0.2155, 0.2543, 0.6441], ["P", "4a", 0.1124, 0.0274, 0.8272], ["P", "4a", 0.2472, 0.3933, 0.3257], ["Se", "4a", 0.4588, 0.0964, 0.8075], ["O", "4a", 0.0332, 0.068, 0.1702], ["O", "4a", 0.0485, 0.1234, 0.8715], ["O", "4a", 0.0617, 0.3231, 0.4692], ["O", "4a", 0.1473, 0.3209, 0.1747], ["O", "4a", 0.1702, 0.1279, 0.7764], ["O", "4a", 0.1859, 0.072, 0.4809], ["O", "4a", 0.2422, 0.4389, 0.7904], ["O", "4a", 0.2549, 0.368, 0.4967], ["O", "4a", 0.3447, 0.3296, 0.3446], ["O", "4a", 0.3646, 0.1668, 0.8156], ["O", "4a", 0.463, 0.0821, 0.3317], ["O", "4a", 0.4433, 0.127, 0.6218]], "relaxed_in": "r²SCAN", "starting_structure": "a guess, made by putting other elements into another crystal's structure, and relaxing or resizing it with learned potentials"}, "ground_state": {"method": "r²SCAN", "program": "dft", "energy_above_hull_meV_per_atom": 0, "magnetic_order": "none"}, "notes_on_the_results": {"notes": ["No reliable coefficients were found. The lowest vibration at Γ has a frequency of 22i cm⁻¹, which is within its error of zero, so the calculation can't tell whether the crystal would distort. That vibration's kinetic energy is 97% O."]}, "run_times": {"this_property": ["r²SCAN DFPT Γ-point phonons, permittivity and Born charges with their ground state (34 atoms, 16 k-points, further k-points of its own for the field's response): 3.1 min on 16 vCPUs (Intel Xeon)."]}}